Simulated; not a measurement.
{"formula": "CdZn3Se4", "space_group": "P-43m", "property": "point defect", "of": {"defect": "Se on Zn's site"}, "method": {"name": "r²SCAN supercell at one k-point, searched from several starting structures in PBEsol, corrected for its size, and set against HSE06's band edges", "program": "VASP 6.6.1, with our DFT code for the band edges and the permittivity, and pydefect 0.10.1 for the correction", "known_error": "This sort of defect wasn't checked systematically, but donors' levels deeper than 0.1 eV were 0.4 eV from measured ones on average, and anion vacancies' 0.6 eV; formation energies were 0.5 eV off for Schottky and Frenkel pairs, nearly all in halides, and a like calculation of neutral oxygen vacancies was 0.8 eV off."}, "notes": ["The remaining notes are on the crystal's structure and ground state.", "The gap in r²SCAN is typically 20 to 30% too narrow, by our tests."], "caution": "Some of these results are doubtful; see the notes after them.", "values": {"host_band_gap_eV": 2.1, "stable_charges": [2, 1, 0, -2], "further_charges_may_be_stable": true, "transition_levels": [{"charges": "+2/+1", "above_valence_band_eV": 0.15, "below_conduction_band_eV": 1.95}, {"charges": "+1/0", "above_valence_band_eV": 0.56, "below_conduction_band_eV": 1.54}, {"charges": "0/-2", "above_valence_band_eV": 1.72, "below_conduction_band_eV": 0.37}], "formation_energy_with_fermi_level_at_valence_band_top_eV": {"+2": 0.92, "+1": 1.07, "0": 1.63, "-1": 3.42, "-2": 5.07}, "formation_energy_with_fermi_level_in_mid_gap_eV": 1.63, "growth_for_these_energies": {"favours_the_defect": "most", "chemical_potentials_from_elements_at_0_K_eV": {"Se": 0.0, "Zn": -1.7}, "in_equilibrium_with": ["the phases into which the crystal would decompose, in its place", "elemental Se", "solid ZnSe from the Materials Project"]}, "opposite_growth": {"chemical_potentials_from_elements_at_0_K_eV": {"Se": -1.53, "Zn": -0.17}, "in_equilibrium_with": ["the phases into which the crystal would decompose, in its place", "elemental Cd", "solid CdSe from the Materials Project", "solid ZnSe from the Materials Project"], "adds_to_formation_energy_eV": 3.06}, "unpaired_electrons": {"+2": 0, "+1": 1, "0": 0, "-2": 0}, "capture_of_a_carrier": {"charge_before": 1, "captures": "electron", "zero_phonon_line_eV": 1.54, "relaxation_energy_eV": 0.53, "mean_phonon_energy_meV": 20, "huang_rhys_factor": 27.1, "classical_barrier_to_nonradiative_capture_eV": 0.48, "emission_peak_if_radiative_eV": 1.01, "emission_width_at_300_K_eV": 0.4}}, "structure": {"cell": {"a": 5.783}, "sites": [["Cd", "1a", 0, 0, 0], ["Zn", "3c", 0, 0.5, 0.5], ["Se", "4e", 0.2615, 0.2615, 0.2615]], "relaxed_in": "r²SCAN", "starting_structure": "a calculated one from the Materials Project"}, "ground_state": {"method": "r²SCAN", "program": "our DFT code", "energy_above_hull_meV_per_atom": 14, "magnetic_order": "none"}, "notes_on_the_results": {"notes": ["Charges from +4 to −2 were calculated, in a supercell of 48 atoms whose images lie 10.0 Å apart. There, at one mean-value k-point, away from Γ, VASP relaxed 24 defect structures with PBEsol, and then, with r²SCAN, the best at each charge that the defect held. A relaxation stops, often at its first step in the second functional, once it is predicted to gain under 4 meV more in the first or 8 meV in the second, and that gain is counted. One that runs out of steps may have up to 50 meV left. The size correction (after Kumagai and Oba) uses a static permittivity of 9.7.", "Aligned by the mean electrostatic potential, HSE06's valence-band top lies 0.32 eV below r²SCAN's, and its conduction-band bottom 0.21 eV above r²SCAN's, whose gap is 1.57 eV with the supercell's settings. Unless it is said below, a deep level stays put while those edges move, so its depth changes by that edge's shift.", "The level (0/−2) takes more than one electron at once, but there the charge −1 lies 0.07 eV higher, so near that a negative U isn't shown.", "At a charge of +2, it has 4 Se at 2.57 to 2.63 Å, where Zn had 4 Se at 2.47 Å. At a charge of +1, with one unpaired electron and 75% of the atoms' spin on two Se, it has 4 Se at 2.51 to 3.06 Å, where Zn had 4 Se at 2.47 Å, and lies 0.5 Å off the site. At a charge of 0, it has 3 Se at 2.50 to 2.70 Å, where Zn had 4 Se at 2.47 Å (of which 1 Se is now 3.35 Å away), and lies 0.9 Å off the site. At a charge of −2, it has 2 Se at 2.46 to 2.95 Å, 1 Zn at 2.52 Å and 1 Cd at 2.75 Å, where Zn had 4 Se at 2.47 Å (of which 2 Se are now 3.46 to 3.62 Å away), and lies 1.7 Å off the site, and one Se atom has moved 1.3 Å away from the defect's site.", "These energies put the crystal 14 meV per atom above its competing phases of other formulas, which is within the functional's error, so it is taken as level with them, which narrows the chemical potentials' range or fixes them.", "At a charge of +1 the defect can capture an electron from the conduction-band bottom, which frees 1.54 eV. The atoms then move, by 9.7 amu^½ Å in mass-weighted distance, and give 0.53 eV to phonons, so the emission peaks at 1.01 eV. Of that relaxation, 0.10 eV is the correction for the cell's size, mostly for the ions' polarisation beyond it. The motion and its forces are only those within the cell. By the forces that set off that motion, the phonons' mean energy is 20 meV, and so the Huang–Rhys factor is 27. That makes the band 0.24 eV wide at half its height in the cold, and 0.40 eV at 300 K. The two states' parabolas cross 0.48 eV up, which is the classical barrier to capture without light. Any error in HSE06's gap passes into these energies. Stiff modes rule the phonons' mean energy, so the Huang–Rhys factor is a lower bound. In our tests in GaN, this method's emission peaks were 0.15 to 0.9 eV too low.", "That near the valence-band top, and at so high a charge, (+2/+1) may not lie in the gap at all, given the error of the correction for the cell's size.", "The level (+2/+1) lies inside r²SCAN's own valence band, and would leave the gap if it moved with that edge to HSE06's. Only the nearest neighbours are listed, so longer bonds may be left out.", "The remaining notes are on the crystal's structure and ground state.", "Learned potentials relaxed some other structures of this formula and put them higher, and DFT didn't calculate them, so one may still be lower."]}, "run_times": {"this_property": ["Our DFT code, r²SCAN single point (8 atoms, 54 k-points): 6 s on 4 vCPUs (Intel Xeon).", "Our DFT code, HSE06 single point (8 atoms, 54 k-points): 16 s on 16 vCPUs (Intel Xeon).", "Our DFT code, r²SCAN single point with band energies (8 atoms, 5×5×5 k-mesh, bands at 4 k-points): 6 s on 4 vCPUs (Intel Xeon).", "Our DFT code, r²SCAN DFPT Γ-point phonons, permittivity and Born charges with their ground state (8 atoms, 5×5×5 k-mesh, 7×7×7 k-mesh for the density and further k-points of its own for the field's response): 54 s on 16 vCPUs (Intel Xeon).", "pydefect, finite-size charge corrections, 24 runs: 2 to 5 s each on 4 vCPUs (AMD EPYC), summing to 67 s.", "Its runs, timed or not, include those on the perfect crystal, and any on an element, but not those behind its hull of competing phases."]}}